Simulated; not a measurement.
{"formula": "MgHgS2", "space_group": "Cm", "property": "band gap under pressure", "method": {"name": "r²SCAN, from cells of slightly less and more volume with the shape and atoms relaxed, at 0 K", "program": "dft", "known_error": "In our tests of r²SCAN on nine mostly stiff crystals without moments, the gap's dE/d ln V was on average 1.0 eV from the measured one and its dE/dP 7 meV per GPa, though a soft crystal's error per GPa can be many times that."}, "notes": ["The slopes leave out spin–orbit coupling, which can change them.", "The remaining notes are on the crystal's structure and ground state.", "The gap in r²SCAN is typically 20 to 30% too narrow, by our tests."], "structure": {"cell": {"a": 13.597, "b": 4.113, "c": 7.047, "beta": 100.27}, "sites": [["Mg", "2a", 0, 0, 0], ["Mg", "2a", 0.2533, 0, 0.7495], ["Hg", "2a", 0.5029, 0, 0.5053], ["Hg", "2a", 0.7493, 0, 0.2364], ["S", "2a", 0.0709, 0, 0.7035], ["S", "2a", 0.3114, 0, 0.4403], ["S", "2a", 0.5571, 0, 0.1745], ["S", "2a", 0.8171, 0, 0.9194]], "relaxed_in": "r²SCAN", "starting_structure": "a calculated one from the Alexandria database"}, "values": {"gap_slope_with_pressure_meV_per_GPa": 44.2, "gap_slope_with_log_volume_eV": -2.58, "least_direct_gap_slope_with_log_volume_eV": -2.58, "hydrostatic_bulk_modulus_GPa": 58.5}, "ground_state": {"method": "r²SCAN", "program": "dft", "energy_above_hull_meV_per_atom": 36, "band_gap_eV": 1.49, "band_gap_with_spin_orbit_eV": 1.48, "magnetic_order": "none"}, "notes_on_the_results": {"notes": ["With 2% less and more volume (steps of 0.02 in ln V), and the shape and atoms relaxed, the pressure changes by +1.22 and −1.12 GPa, which is a bulk modulus of 58.5 GPa. Each 1% of volume changes a by 0.32%, b by 0.30% and c by 0.37%, and the angles too.", "The r²SCAN gap changes by +52 meV when squeezed and by −52 meV when stretched, so dE/d ln V is −2.58 eV and dE/dP is 44.2 meV per GPa.", "The gap stays direct, so the least direct gap has nearly the same slope."]}, "run_times": {"this_property": ["r²SCAN relaxation in a fixed cell, 7 runs (8 atoms, 225 k-points): from 12 s (2 steps) to 22 s (5 steps) on 16 vCPUs (AMD EPYC), summing to 2.0 min.", "r²SCAN single point with band energies, 3 runs (8 atoms, 60 k-points): from 13 s to 14 s (both of those: bands at 53 k-points) on 4 vCPUs (AMD EPYC), summing to 41 s.", "Together these used 34 vCPU-minutes."]}}